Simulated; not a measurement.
{"formula": "Y4CoCr3O12", "space_group": "P-1", "property": "band gap", "method": {"name": "HSE06, without phonons or spin–orbit coupling", "program": "dft", "known_error": "In our tests on 44 magnetic insulators of 3d metals, HSE06 missed the measured gap, mostly an edge of absorption, by 0.7 eV on average, and was usually too wide."}, "notes": ["The least direct gap is taken within one spin.", "If this gap lies between the filled and the empty d levels of Co, HSE06 may overstate it, since in pyrite it sets such levels over 1 eV farther apart than GW does (Zhang and Jiang, 2021, Front. Chem. 9, 747972).", "Excitations within a partly filled d shell can absorb light far below this gap.", "Coordinates of k are in the reciprocal axes of the conventional cell.", "The remaining notes are on the crystal's structure and ground state.", "r²SCAN+U can choose the wrong magnetic order, or give one to a crystal that really has none."], "values": {"band_gap_eV": 3.16, "gap_type": "indirect", "valence_top_at": "zone-boundary point k = (0.5, −0.5, 0)", "conduction_bottom_at": "Γ", "least_direct_gap_eV": 3.26, "least_direct_gap_at": "zone-boundary point k = (0.5, −0.5, 0)", "sizes_of_the_largest_moments_within_atomic_spheres_μB": {"Cr": 2.41}}, "structure": {"cell": {"a": 5.223, "b": 5.51, "c": 7.506, "alpha": 90.28, "beta": 90.11, "gamma": 90.1}, "sites": [["Y", "2i", 0.0164, 0.4309, 0.2478], ["Y", "2i", 0.4806, 0.9334, 0.2481], ["Co", "1a", 0, 0, 0], ["Cr", "1b", 0, 0, 0.5], ["Cr", "1e", 0.5, 0.5, 0], ["Cr", "1h", 0.5, 0.5, 0.5], ["O", "2i", 0.105, 0.9664, 0.7539], ["O", "2i", 0.1921, 0.7017, 0.0529], ["O", "2i", 0.1926, 0.6978, 0.4471], ["O", "2i", 0.3017, 0.197, 0.0531], ["O", "2i", 0.3065, 0.1976, 0.4462], ["O", "2i", 0.3969, 0.4658, 0.7505]], "relaxed_in": "r²SCAN+U (U = 2.3 eV on Co and 1 eV on Cr)", "starting_structure": "a guess, made by putting other elements into another crystal's structure, and relaxing or resizing it with learned potentials"}, "ground_state": {"method": "r²SCAN+U", "program": "dft", "energy_above_hull_meV_per_atom": 4, "band_gap_eV": 1.79, "magnetic_order": "ferrimagnetic"}, "notes_on_the_results": {"notes": ["Both edges belong to the majority spin."]}, "run_times": {"this_property": ["HSE06 single point with band energies (20 atoms, 32 k-points, bands at 1 k-point, spin-polarised): 1.7 min on 16 vCPUs (AMD EPYC)."]}}